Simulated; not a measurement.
{"formula": "C12H8CdN10S2", "space_group": "Aea2", "property": "band gap", "method": {"name": "HSE06, without phonons or spin–orbit coupling, but for the values that name the coupling", "program": "dft", "known_error": "In our tests on 150 semiconductors to which it gave 1 to 4 eV, HSE06 missed the measured gap by 0.3 eV on average, and was up to about 1 eV too narrow in ionic ones."}, "notes": ["Coordinates of k are in the reciprocal axes of the conventional cell."], "values": {"band_gap_eV": 3.25, "gap_type": "indirect", "valence_top_at": "zone-boundary point k = (0.5, 0, 0)", "conduction_bottom_at": "zone-boundary point k = (0, 1, 0)", "least_direct_gap_eV": 3.32, "least_direct_gap_at": "zone-boundary point k = (0, 1, 0)", "band_gap_with_spin_orbit_eV": 3.24}, "structure": {"cell": {"a": 8.425, "b": 18.765, "c": 10.245}, "sites": [["Cd", "4a", 0, 0, -0.0037], ["C", "8b", 0.1179, 0.178, 0.165], ["C", "8b", 0.1682, 0.2403, 0.221], ["C", "8b", 0.191, 0.3987, 0.0097], ["C", "8b", 0.2031, 0.1186, 0.8096], ["C", "8b", 0.2178, 0.2379, 0.8209], ["C", "8b", 0.2498, 0.0123, 0.752], ["N", "8b", 0.1533, 0.1782, 0.8653], ["N", "8b", 0.1562, 0.0497, 0.1739], ["N", "8b", 0.1625, 0.0509, 0.8355], ["N", "8b", 0.1696, 0.4065, 0.5093], ["N", "8b", 0.1853, 0.1178, 0.2107], ["H", "8b", 0.0307, 0.1724, 0.0881], ["H", "8b", 0.1183, 0.2904, 0.1885], ["H", "8b", 0.1771, 0.2867, 0.8668], ["H", "8b", 0.2455, 0.4549, 0.2471], ["S", "8b", 0.0015, 0.3862, 0.0109]], "relaxed_in": "r²SCAN+rVV10", "starting_structure": "a measured one from the Crystallography Open Database"}, "ground_state": {"method": "r²SCAN+rVV10", "program": "dft", "energy_above_hull_meV_per_atom": 256, "band_gap_eV": 2.43, "magnetic_order": "none"}, "notes_on_the_results": {"notes": ["The gap with spin–orbit coupling is HSE06's, less the 0.01 eV that the coupling takes from the gap in r²SCAN on this structure."]}, "run_times": {"this_property": ["HSE06 single point with band energies (66 atoms, 12 k-points, bands at 3 k-points): 44 s on 32 vCPUs (AMD EPYC).", "r²SCAN single point, 2 runs (66 atoms): 12 s (16 k-points) and 30 s (48 k-points) on 16 vCPUs (AMD EPYC).", "r²SCAN single point with band energies, 3 runs (66 atoms, 16 k-points): from 25 s (bands at 9 k-points) to 35 s (bands at 36 k-points) on 16 vCPUs (AMD EPYC), summing to 91 s.", "r²SCAN+SOC single point with band energies (66 atoms, 16 k-points, with a search for the band edges over many further k-points): 4.2 min on 16 vCPUs (AMD EPYC).", "Together these used 2.1 vCPU-hours.", "Of these, the runs added for a study of the band edges with spin–orbit coupling (methods run: r²SCAN, r²SCAN+SOC) used 1.7 vCPU-hours.", "A calculation may also rest on runs that weren't added for it."]}}